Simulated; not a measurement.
{"formula": "FrCoTiOF5", "space_group": "Imma", "property": "band gap", "method": {"name": "HSE06, without phonons or spin–orbit coupling, but for the values that name the coupling", "program": "dft", "known_error": "In our tests on 44 magnetic insulators of 3d metals, HSE06 missed the measured gap, mostly an edge of absorption, by 0.7 eV on average, and was usually too wide."}, "notes": ["Whether the gap is direct is judged in the zone of the magnetic cell, which is twice as large as the crystal's primitive cell and folds its bands.", "Excitations within a partly filled d shell can absorb light far below this gap.", "That is with the moments along c, and is only an estimate, since a magnet's band edges may be other states in the two methods.", "The remaining notes are on the crystal's structure and ground state.", "Nearly all the compounds of Fr from which the hull is built are copies of like elements' compounds, so a missing competing phase is likelier than usual.", "r²SCAN+U can choose the wrong magnetic order, or give one to a crystal that really has none."], "structure": {"cell": {"a": 7.257, "b": 7.466, "c": 10.472}, "sites": [["Fr", "4e", 0, 0.25, 0.6155], ["Co", "4a", 0, 0, 0], ["Ti", "4c", 0.25, 0.25, 0.25], ["O", "4e", 0, 0.25, 0.2889], ["F", "4e", 0, 0.25, 0.9291], ["F", "16j", 0.2107, 0.0659, 0.1224]], "relaxed_in": "r²SCAN+U (U = 2.3 eV on Co and 1.4 eV on Ti)", "starting_structure": "a guess, made by putting other elements into another crystal's structure, with its cell estimated from like compounds, by learned potentials and a fit to DFT's volumes"}, "values": {"band_gap_eV": 3.62, "gap_type": "indirect, but nearly direct", "least_direct_gap_eV": 3.63, "band_gap_with_spin_orbit_eV": 3.62, "sizes_of_the_largest_moments_within_atomic_spheres_μB": {"Co": 2.64}}, "ground_state": {"method": "r²SCAN+U", "program": "dft", "energy_above_hull_meV_per_atom": 17, "band_gap_eV": 2.83, "band_gap_with_spin_orbit_eV": 2.83, "magnetic_order": "antiferromagnetic"}, "notes_on_the_results": {"notes": ["Spin–orbit coupling doesn't change the gap in r²SCAN+U on this structure, and so is taken not to change HSE06's."]}, "run_times": {"this_property": ["HSE06 single point with band energies (36 atoms, 8 k-points, bands at 1 k-point, spin-polarised): 98 s on 32 vCPUs (Intel Xeon)."]}}